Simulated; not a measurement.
{"formula": "NaEuCoH6", "space_group": "F-43m", "property": "Mössbauer parameters", "of": {"nucleus": "151Eu"}, "method": {"name": "r²SCAN", "program": "dft", "known_error": "In our tests its isomer shifts missed 26 measured ones by 1.3 mm/s on average, of a range of 14."}, "notes": ["The parameters are for atoms at rest. Velocities are for the γ ray of 21.54 keV.", "The isomer shift is against EuF₃, from the density at the nucleus by a straight line that is fitted to the measured shifts of 26 sites. It spreads the shifts of Eu(II) about half as widely again as they are measured. For Eu(III) it has held only in oxides and a fluoride. Beside Cl and Br, r²SCAN left that ion partly divalent, and its shift 4 mm/s too low.", "In a metal, Eu that is really trivalent or of intermediate valence can come out too nearly divalent, with a shift that is several mm/s too low.", "The remaining notes are on the crystal's structure and ground state.", "r²SCAN can make the volume of a compound of divalent Eu 5% too small.", "r²SCAN can choose the wrong magnetic order in a metal."], "caution": "The crystal's structure or ground state is in some doubt; see the notes after the results.", "structure": {"cell": {"a": 7.095}, "sites": [["Na", "4a", 0, 0, 0], ["Eu", "4b", 0.5, 0.5, 0.5], ["Co", "4c", 0.25, 0.25, 0.25], ["H", "24g", 0.032, 0.25, 0.25]], "relaxed_in": "r²SCAN", "starting_structure": "a calculated one, made by putting other elements into a structure from the Materials Project or the Crystallography Open Database and relaxing it with the learned potential PET-OMat"}, "values": {"sites": {"Eu": {"isomer_shift_mm_per_s": -10.2, "quadrupole_coupling_mm_per_s": 0}}}, "ground_state": {"method": "r²SCAN", "program": "dft", "energy_above_hull_meV_per_atom": 0, "magnetic_order": "ferromagnetic"}, "notes_on_the_results": {"notes": ["No hyperfine field is given, since in our tests at Eu and Gd its contact part was 3 to 8 times the whole measured field.", "The remaining notes are on the crystal's structure and ground state.", "r²SCAN puts europium's filled 4f states too high, which often closes a gap, and then makes its magnetic order unreliable. In that functional the crystal's electrons nearly fill whole bands, so the real one may well be a semiconductor."]}, "run_times": {"this_property": ["r²SCAN single point with electric field gradients (9 atoms, 16×16×16 k-mesh, spin-polarised): 23 s on 16 vCPUs (AMD EPYC).", "r²SCAN single point with electric field gradients (9 atoms, 13×13×13 k-mesh, spin-polarised): 37 s on 4 vCPUs (Intel Xeon).", "Together these used 8.6 vCPU-minutes."]}}